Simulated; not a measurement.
{"formula": "C12H16ClCuN4O5", "space_group": "P-1", "property": "electric field gradients and quadrupole couplings", "method": {"name": "r²SCAN+rVV10", "program": "dft", "known_error": "In our tests on 74 crystals, 83 quadrupole couplings of various elements lay typically 10% from the measured ones, and within 25% four times in five, though small ones can be far off."}, "notes": ["The gradients are for atoms at rest. Vzz is the tensor's principal value of largest size. A coupling is the size of eQVzz/h, for the isotope's tabulated quadrupole moment Q (Stone, IAEA, INDC(NDS)-0833, 2021). A site's number counts its element's sites in the structure's order.", "Our tests had no ²H, and no ¹⁴N in a molecule. Where water or a CH₃, NH₃ or NH₄ group turns, a measured coupling is an average, and can be far smaller.", "The remaining notes are on the crystal's structure and ground state.", "r²SCAN+rVV10 puts Cu's and Ag's filled d levels too high, so such a compound's gap is typically 0.6 to 1.1 eV too narrow, and can close."], "caution": "Some of these results are doubtful; see the notes after them.", "values": {"sites": {"N1": {"Vzz_1e21_V_per_m2": 8.22, "asymmetry": 0.28, "isotope": "14N", "quadrupole_coupling_size_MHz": 4.06, "highest_NQR_line_MHz": 3.33}, "N2": {"Vzz_1e21_V_per_m2": -8.17, "asymmetry": 0.46, "isotope": "14N", "quadrupole_coupling_size_MHz": 4.04, "highest_NQR_line_MHz": 3.49}, "N3": {"Vzz_1e21_V_per_m2": -8.31, "asymmetry": 0.45, "isotope": "14N", "quadrupole_coupling_size_MHz": 4.11, "highest_NQR_line_MHz": 3.54}, "N4": {"Vzz_1e21_V_per_m2": 8.11, "asymmetry": 0.34, "isotope": "14N", "quadrupole_coupling_size_MHz": 4.01, "highest_NQR_line_MHz": 3.35}, "H1": {"Vzz_1e21_V_per_m2": 2.56, "asymmetry": 0.06, "isotope": "2H", "quadrupole_coupling_size_MHz": 0.177, "highest_NQR_line_MHz": 0.135}, "H2": {"Vzz_1e21_V_per_m2": 2.62, "asymmetry": 0.08, "isotope": "2H", "quadrupole_coupling_size_MHz": 0.181, "highest_NQR_line_MHz": 0.139}, "H3": {"Vzz_1e21_V_per_m2": 2.79, "asymmetry": 0.03, "isotope": "2H", "quadrupole_coupling_size_MHz": 0.193, "highest_NQR_line_MHz": 0.146}, "H4": {"Vzz_1e21_V_per_m2": 2.69, "asymmetry": 0.03, "isotope": "2H", "quadrupole_coupling_size_MHz": 0.186, "highest_NQR_line_MHz": 0.141}, "H5": {"Vzz_1e21_V_per_m2": 2.81, "asymmetry": 0.06, "isotope": "2H", "quadrupole_coupling_size_MHz": 0.194, "highest_NQR_line_MHz": 0.148}, "H6": {"Vzz_1e21_V_per_m2": 2.75, "asymmetry": 0.04, "isotope": "2H", "quadrupole_coupling_size_MHz": 0.19, "highest_NQR_line_MHz": 0.144}, "H7": {"Vzz_1e21_V_per_m2": 2.77, "asymmetry": 0.03, "isotope": "2H", "quadrupole_coupling_size_MHz": 0.191, "highest_NQR_line_MHz": 0.145}, "H8": {"Vzz_1e21_V_per_m2": 2.82, "asymmetry": 0.05, "isotope": "2H", "quadrupole_coupling_size_MHz": 0.195, "highest_NQR_line_MHz": 0.149}, "H9": {"Vzz_1e21_V_per_m2": 2.82, "asymmetry": 0.02, "isotope": "2H", "quadrupole_coupling_size_MHz": 0.195, "highest_NQR_line_MHz": 0.147}, "H10": {"Vzz_1e21_V_per_m2": 2.81, "asymmetry": 0.04, "isotope": "2H", "quadrupole_coupling_size_MHz": 0.194, "highest_NQR_line_MHz": 0.147}, "H11": {"Vzz_1e21_V_per_m2": 2.78, "asymmetry": 0.02, "isotope": "2H", "quadrupole_coupling_size_MHz": 0.192, "highest_NQR_line_MHz": 0.145}, "H12": {"Vzz_1e21_V_per_m2": 2.75, "asymmetry": 0.05, "isotope": "2H", "quadrupole_coupling_size_MHz": 0.19, "highest_NQR_line_MHz": 0.145}, "H13": {"Vzz_1e21_V_per_m2": 2.9, "asymmetry": 0.08, "isotope": "2H", "quadrupole_coupling_size_MHz": 0.2, "highest_NQR_line_MHz": 0.154}, "H14": {"Vzz_1e21_V_per_m2": 3.04, "asymmetry": 0.07, "isotope": "2H", "quadrupole_coupling_size_MHz": 0.21, "highest_NQR_line_MHz": 0.161}, "H15": {"Vzz_1e21_V_per_m2": 2.75, "asymmetry": 0.03, "isotope": "2H", "quadrupole_coupling_size_MHz": 0.19, "highest_NQR_line_MHz": 0.144}, "H16": {"Vzz_1e21_V_per_m2": 2.81, "asymmetry": 0.02, "isotope": "2H", "quadrupole_coupling_size_MHz": 0.194, "highest_NQR_line_MHz": 0.147}, "Cu": {"Vzz_1e21_V_per_m2": 6.64, "asymmetry": 0.29, "Vzz_axis": "at 74° to its shortest bond (to C)", "isotope": "63Cu", "quadrupole_coupling_size_MHz": 35.3, "highest_NQR_line_MHz": 17.9}, "C1": {"Vzz_1e21_V_per_m2": -3.77, "asymmetry": 0.79}, "C2": {"Vzz_1e21_V_per_m2": -2.26, "asymmetry": 0.91}, "C3": {"Vzz_1e21_V_per_m2": 1.02, "asymmetry": 0.18}, "C4": {"Vzz_1e21_V_per_m2": -2.81, "asymmetry": 0.17}, "C5": {"Vzz_1e21_V_per_m2": -7.31, "asymmetry": 0.09}, "C6": {"Vzz_1e21_V_per_m2": 1.34, "asymmetry": 0.26}, "C7": {"Vzz_1e21_V_per_m2": 1.28, "asymmetry": 0.13}, "C8": {"Vzz_1e21_V_per_m2": 0.97, "asymmetry": 0.16}, "C9": {"Vzz_1e21_V_per_m2": -2.93, "asymmetry": 0.21}, "C10": {"Vzz_1e21_V_per_m2": 0.87, "asymmetry": 0.55}, "C11": {"Vzz_1e21_V_per_m2": -2.26, "asymmetry": 0.9}, "C12": {"Vzz_1e21_V_per_m2": 1.1, "asymmetry": 0.48}, "O1": {"Vzz_1e21_V_per_m2": 20.1, "asymmetry": 0.1, "isotope": "17O", "quadrupole_coupling_size_MHz": 12.5, "highest_NQR_line_MHz": 3.73}, "O2": {"Vzz_1e21_V_per_m2": 19.4, "asymmetry": 0.02, "isotope": "17O", "quadrupole_coupling_size_MHz": 12.0, "highest_NQR_line_MHz": 3.61}, "O3": {"Vzz_1e21_V_per_m2": 19.7, "asymmetry": 0.02, "isotope": "17O", "quadrupole_coupling_size_MHz": 12.2, "highest_NQR_line_MHz": 3.66}, "O4": {"Vzz_1e21_V_per_m2": -3.51, "asymmetry": 0.5, "isotope": "17O", "quadrupole_coupling_size_MHz": 2.17, "highest_NQR_line_MHz": 0.624}, "O5": {"Vzz_1e21_V_per_m2": 19.3, "asymmetry": 0.03, "isotope": "17O", "quadrupole_coupling_size_MHz": 12.0, "highest_NQR_line_MHz": 3.59}, "Cl": {"Vzz_1e21_V_per_m2": 0.94, "asymmetry": 0.87, "isotope": "35Cl", "quadrupole_coupling_size_MHz": 1.85, "highest_NQR_line_MHz": 1.03}}}, "structure": {"cell": {"a": 7.568, "b": 9.417, "c": 12.097, "alpha": 111.45, "beta": 98.49, "gamma": 101.98}, "sites": [["N", "2i", 0.0732, 0.3119, 0.382], ["N", "2i", 0.0966, 0.3386, 0.2811], ["N", "2i", 0.2128, 0.7918, 0.8467], ["N", "2i", 0.2993, 0.8618, 0.7808], ["H", "2i", -0.0041, 0.8927, 0.8528], ["H", "2i", 0.0239, 0.2601, 0.0923], ["H", "2i", 0.0866, 0.4357, 0.6289], ["H", "2i", 0.2059, 0.5542, 0.9462], ["H", "2i", 0.1813, 0.51, 0.1463], ["H", "2i", 0.1891, 0.7329, 0.0557], ["H", "2i", 0.26, 0.3372, 0.6114], ["H", "2i", 0.3732, 0.6524, 0.2626], ["H", "2i", 0.2459, 1.0016, 0.1766], ["H", "2i", 0.3237, 0.5472, 0.6687], ["H", "2i", 0.3624, 0.1514, 0.3222], ["H", "2i", 0.405, 0.6877, 0.0635], ["H", "2i", 0.361, 0.1903, 0.0486], ["H", "2i", 0.4245, 0.6349, 0.4898], ["H", "2i", 0.394, 0.4636, 0.1746], ["H", "2i", 0.4251, -0.0279, 0.2699], ["Cu", "2i", 0.1481, 0.8517, 0.6277], ["C", "2i", 0.0173, 0.7765, 0.8377], ["C", "2i", 0.2024, 0.4296, 0.4769], ["C", "2i", 0.2191, 0.4384, 0.6032], ["C", "2i", 0.2388, 0.4703, 0.3096], ["C", "2i", 0.2407, 0.8807, 0.5091], ["C", "2i", 0.28, 0.6798, 0.0014], ["C", "2i", 0.2992, 0.5261, 0.2178], ["C", "2i", 0.3089, 0.5309, 0.4353], ["C", "2i", 0.3353, 0.7597, 0.9216], ["C", "2i", 0.3818, 0.0594, 0.2416], ["C", "2i", 0.4801, 0.8729, 0.8141], ["C", "2i", 0.4914, 0.1884, 0.0973], ["O", "2i", 0.0191, 0.0435, 0.6984], ["O", "2i", 0.018, 0.3109, 0.7937], ["O", "2i", 0.104, 0.1761, 0.9148], ["O", "2i", 0.3106, 0.8981, 0.436], ["O", "2i", 0.3056, 0.2472, 0.799], ["Cl", "2i", 0.1138, 0.1966, 0.8021]], "relaxed_in": "r²SCAN+rVV10", "starting_structure": "a measured one from the Crystallography Open Database"}, "ground_state": {"method": "r²SCAN+rVV10", "program": "dft", "energy_above_hull_meV_per_atom": 446, "magnetic_order": "none"}, "notes_on_the_results": {"notes": ["By Löwdin's projections, Cu's d orbitals hold 9.58 electrons, and dxy + dx²−y² − (dxz + dyz)/2 − dz² is −0.10, with z along the axis of Vzz. These counts move charge from anions to cations, so they compare only between sites with like neighbours, and to about 0.03 electron. A positive imbalance makes Vzz more positive, but uneven p orbitals, which aren't counted, often outweigh it.", "Where the asymmetry is near 1, Vzz's sign and axis say little.", "The remaining notes are on the crystal's structure and ground state.", "Its volume ends 6% smaller than in the measured structure from which it began. The calculation leaves out thermal and zero-point expansion."]}, "run_times": {"this_property": ["r²SCAN+rVV10 single point with electric field gradients (78 atoms, 60 k-points): 68 s on 16 vCPUs (Intel Xeon).", "r²SCAN+rVV10 single point (78 atoms, 60 k-points): 54 s on 16 vCPUs (AMD EPYC).", "Together these used 33 vCPU-minutes."]}}